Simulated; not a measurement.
{"formula": "Ca2CrAsO6", "space_group": "P2_1/m", "property": "Bader charges", "method": {"name": "r²SCAN+U (U = 1 eV on Cr), with Bader's analysis of the density", "program": "our DFT code", "known_error": "In our tests on over 100 crystals, our DFT code's and VASP's mean charges of an element differed by 0.01 e in the median, and by about 0.3 e at most, in perchlorates, where our DFT code's match a calculation with all the electrons."}, "notes": ["A Bader charge is not an oxidation state: in a salt it's usually smaller, and in an alloy it also counts how the atoms share the space.", "Our own script averages the atoms' charges, and gives any maximum of the density on a bond between two like atoms of a non-metal or metalloid to those atoms.", "The remaining notes are on the crystal's structure and ground state.", "In our tests on oxides, the gap in r²SCAN with a U missed measured ones by 0.5 eV on average, and was about as often too wide as too narrow.", "r²SCAN+U can choose the wrong magnetic order, or give one to a crystal that really has none."], "structure": {"cell": {"a": 5.267, "b": 7.567, "c": 5.312, "beta": 90.02}, "sites": [["Ca", "2e", 0.0127, 0.25, 0.4541], ["Ca", "2e", 0.5003, 0.25, 0.9637], ["Cr", "2a", 0, 0, 0], ["As", "2d", 0.5, 0, 0.5], ["O", "2e", 0.5788, 0.25, 0.5156], ["O", "2e", 0.9373, 0.25, 0.0132], ["O", "4f", 0.2233, 0.0368, 0.6945], ["O", "4f", 0.3082, 0.0366, 0.2222]], "relaxed_in": "r²SCAN+U (U = 1 eV on Cr)", "starting_structure": "a guess, made by putting other elements into a known structure and scaling its cell"}, "values": {"mean_charges_e": {"Ca": 1.6, "Cr": 1.89, "As": 2.85, "O": -1.32}, "mean_basin_volumes_Å3": {"Ca": 10.9, "Cr": 7.6, "As": 5.9, "O": 11.7}}, "ground_state": {"method": "r²SCAN+U", "program": "our DFT code", "energy_above_hull_meV_per_atom": 108, "magnetic_order": "antiferromagnetic"}, "run_times": {"this_property": ["Our DFT code, r²SCAN+U single point with Bader charges (20 atoms, 200 k-points, spin-polarised): 64 s on 16 vCPUs (AMD EPYC)."]}}